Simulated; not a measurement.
{"series": "Knocking an atom off a bare surface, along the normal (class: compound semiconductor)", "what_changes": "the material, its face and the atom", "about": "These values are gathered from the members' own records, and the series may have further members that aren't given here. A pair of members is compared in the methods that have both. The methods disagree on it if two put it in opposite orders, each by more than any stated margin, and it's otherwise too close to tell if one is within that margin. Signs are counted likewise. A percentage is null where the mean size is within the margin. Agreement between methods doesn't show that they're right.", "quantities": [{"quantity": "the least kick that takes it off, in eV", "methods_and_checks": ["Molecular dynamics in r²SCAN in VASP, on few k-points, with each threshold found to within 3%. Where surfaces are compared, each has one site, chosen for its few bonds to the host, and beside a foreign atom if any is. It needn't be the easiest site. A group's atoms all get the same velocity, and the threshold for a recoil of just one of them could be quite different. A sample was searched again in other functionals. Three thresholds in r²SCAN were checked against electron-beam damage. A threshold's largest part is the energy to free an atom, which was checked by 24 elements' cohesive energies, without zero-point or spin–orbit terms. In r²SCAN those are a mean of 0.36 eV (6%) off, and the differences between elements 0.51 eV (25%), of which 94% have the right sign. The three thresholds meet the marks that were set beforehand, and those differences miss theirs, of 20%. Neither check has a surface of this sort, so it's unchecked."], "members": [{"member": "bare GaAs(110): As from atom 54, with 3 bonds to Ga", "r²SCAN": 7.71}, {"member": "bare GaAs(110): Ga from atom 48, with 3 bonds to As", "r²SCAN": 6.27}, {"member": "bare GaP(110): Ga from atom 48, with 3 bonds to P", "r²SCAN": 6.88}, {"member": "bare GaP(110): P from atom 54, with 3 bonds to Ga", "note": "After a weaker kick it comes back while moving fast sideways, and might then bounce off.", "r²SCAN": 7.73}, {"member": "bare GaSb(110): Ga from atom 48, with 3 bonds to Sb", "r²SCAN": 5.23, "PBEsol": 5.34, "RPBE": 4.46}, {"member": "bare GaSb(110): Sb from atom 54, with 3 bonds to Ga", "r²SCAN": 7.71}, {"member": "bare InAs(110): As from atom 54, with 3 bonds to In", "r²SCAN": 6.51}, {"member": "bare InAs(110): In from atom 48, with 3 bonds to As", "r²SCAN": 6.19}, {"member": "bare InP(110): In from atom 48, with 3 bonds to P", "r²SCAN": 6.61}, {"member": "bare InP(110): P from atom 54, with 3 bonds to In", "r²SCAN": 6.45}, {"member": "bare In₀.₅Ga₀.₅As(110): As from atom 57, with 3 bonds to Ga and In", "r²SCAN": 6.87}, {"member": "bare In₀.₅Ga₀.₅As(110): Ga from atom 54, with 3 bonds to As", "r²SCAN": 6.37}, {"member": "bare In₀.₅Ga₀.₅As(110): In from atom 51, with 3 bonds to As", "r²SCAN": 5.84}, {"member": "bare zinc-blende ZnS(110): S from atom 54, with 3 bonds to Zn", "r²SCAN": 7.62}, {"member": "bare zinc-blende ZnS(110): Zn from atom 48, with 3 bonds to S", "r²SCAN": 7.22}]}, {"quantity": "the frozen removal energy, in eV", "methods_and_checks": ["In VASP, on few k-points. The energy to take the kicked atoms far away with every atom frozen, theirs and the slab's, as single points on the r²SCAN structure. The slab and the free atoms are each neutral, and each the lowest that a few starting spins led to. The other methods start from r²SCAN's electronic states, and only rVV10 has long-range dispersion. Nothing relaxes, so it's more than a desorption energy. It can't be measured."], "members": [{"member": "bare GaAs(110): As from atom 54, with 3 bonds to Ga", "r²SCAN": 5.75, "r²SCAN+rVV10": 5.92, "PBEsol": 5.91, "RPBE": 4.94, "HSE06": 5.7}, {"member": "bare GaAs(110): Ga from atom 48, with 3 bonds to As", "r²SCAN": 5.77, "r²SCAN+rVV10": 5.96, "PBEsol": 5.97, "RPBE": 4.84, "HSE06": 5.75}, {"member": "bare GaP(110): Ga from atom 48, with 3 bonds to P", "r²SCAN": 6.34, "r²SCAN+rVV10": 6.54, "PBEsol": 6.65, "RPBE": 5.53, "HSE06": 6.38}, {"member": "bare GaP(110): P from atom 54, with 3 bonds to Ga", "r²SCAN": 6.26, "r²SCAN+rVV10": 6.42, "PBEsol": 6.45, "RPBE": 5.57, "HSE06": 6.28}, {"member": "bare GaSb(110): Ga from atom 48, with 3 bonds to Sb", "r²SCAN": 4.87, "r²SCAN+rVV10": 5.05, "PBEsol": 5.08, "RPBE": 4.07, "HSE06": 4.99}, {"member": "bare GaSb(110): Sb from atom 54, with 3 bonds to Ga", "r²SCAN": 5.14, "r²SCAN+rVV10": 5.35, "PBEsol": 5.36, "RPBE": 4.39, "HSE06": 5.25}, {"member": "bare InAs(110): As from atom 54, with 3 bonds to In", "r²SCAN": 5.05, "r²SCAN+rVV10": 5.21, "PBEsol": 5.25, "RPBE": 4.34, "HSE06": 4.99}, {"member": "bare InAs(110): In from atom 48, with 3 bonds to As", "r²SCAN": 5.5, "r²SCAN+rVV10": 5.73, "PBEsol": 5.81, "RPBE": 4.61, "HSE06": 5.46}, {"member": "bare InP(110): In from atom 48, with 3 bonds to P", "r²SCAN": 5.93, "r²SCAN+rVV10": 6.17, "PBEsol": 6.35, "RPBE": 5.15, "HSE06": 5.95}, {"member": "bare InP(110): P from atom 54, with 3 bonds to In", "r²SCAN": 5.42, "r²SCAN+rVV10": 5.57, "PBEsol": 5.66, "RPBE": 4.83, "HSE06": 5.44}, {"member": "bare In₀.₅Ga₀.₅As(110): As from atom 57, with 3 bonds to Ga and In", "r²SCAN": 5.22, "r²SCAN+rVV10": 5.38, "PBEsol": 5.47, "RPBE": 4.52, "HSE06": 5.16}, {"member": "bare In₀.₅Ga₀.₅As(110): Ga from atom 54, with 3 bonds to As", "r²SCAN": 5.85, "r²SCAN+rVV10": 6.04, "PBEsol": 6.08, "RPBE": 4.95, "HSE06": 5.82}, {"member": "bare In₀.₅Ga₀.₅As(110): In from atom 51, with 3 bonds to As", "r²SCAN": 5.33, "r²SCAN+rVV10": 5.56, "PBEsol": 5.65, "RPBE": 4.43, "HSE06": 5.3}, {"member": "bare zinc-blende ZnS(110): S from atom 54, with 3 bonds to Zn", "r²SCAN": 6.72, "r²SCAN+rVV10": 6.87, "PBEsol": 6.88, "RPBE": 5.89, "HSE06": 6.51}, {"member": "bare zinc-blende ZnS(110): Zn from atom 48, with 3 bonds to S", "r²SCAN": 5.37, "r²SCAN+rVV10": 5.55, "PBEsol": 5.36, "RPBE": 4.24, "HSE06": 5.36}], "agreement": {"margin": 0.1, "all methods": {"on_each_member's_sign": {"agree": 15, "disagree": 0}, "on_each_pair's_order": {"agree": 82, "disagree": 3, "too_close_to_tell": 20}}, "r²SCAN+rVV10 against r²SCAN": {"on_each_member's_sign": {"agree": 15, "disagree": 0}, "on_each_pair's_order": {"agree": 94, "disagree": 0, "too_close_to_tell": 11}, "mean_difference": 0.187, "mean_absolute_difference_as_percent_of_the_mean_size": 3.3, "mean_absolute_difference_in_changes_between_members_as_percent_of_their_mean_size": 5.8}, "PBEsol against r²SCAN": {"on_each_member's_sign": {"agree": 15, "disagree": 0}, "on_each_pair's_order": {"agree": 90, "disagree": 1, "too_close_to_tell": 14}, "mean_difference": 0.227, "mean_absolute_difference_as_percent_of_the_mean_size": 4.1, "mean_absolute_difference_in_changes_between_members_as_percent_of_their_mean_size": 17.1}, "RPBE against r²SCAN": {"on_each_member's_sign": {"agree": 15, "disagree": 0}, "on_each_pair's_order": {"agree": 86, "disagree": 2, "too_close_to_tell": 17}, "mean_difference": -0.815, "mean_absolute_difference_as_percent_of_the_mean_size": 14.5, "mean_absolute_difference_in_changes_between_members_as_percent_of_their_mean_size": 23.6}, "HSE06 against r²SCAN": {"on_each_member's_sign": {"agree": 15, "disagree": 0}, "on_each_pair's_order": {"agree": 91, "disagree": 0, "too_close_to_tell": 14}, "mean_difference": -0.012, "mean_absolute_difference_as_percent_of_the_mean_size": 1.0, "mean_absolute_difference_in_changes_between_members_as_percent_of_their_mean_size": 13.9}}}]}